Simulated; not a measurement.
{"formula": "BiP3O9", "space_group": "C222_1", "property": "lattice thermal conductivity", "of": {"temperature_K": 300}, "method": {"name": "harmonic phonons by finite displacements in r²SCAN", "program": "Our DFT code for the forces and phonopy 4.13 for the interpolation, with our own scripts for the force constants and sums", "known_error": "In our tests of r²SCAN, 11 of 136 crystals with a measured structure had an imaginary mode, and in 7 crystals whose lowest mode was at 20i to 73i cm⁻¹, VASP's lay within 9 cm⁻¹ of it."}, "notes": ["Wavevectors q are in the reciprocal axes of the conventional cell.", "The vibrations are calculated without spin–orbit coupling, which can shift them with such heavy atoms.", "The remaining notes are on the crystal's structure and ground state.", "With spin–orbit coupling a gap in r²SCAN is usually too narrow, so it needn't be nearer the real one than the gap without."], "caution": "Some of these results are doubtful; see the notes after them.", "structure": {"cell": {"a": 8.614, "b": 11.151, "c": 7.241}, "sites": [["Bi", "4a", 0.1401, 0, 0], ["P", "4a", 0.7451, 0, 0], ["P", "8c", 0.0101, 0.3246, 0.4542], ["O", "4b", 0, 0.378, 0.25], ["O", "8c", 0.0181, 0.1942, 0.041], ["O", "8c", 0.1336, 0.3914, 0.9511], ["O", "8c", 0.1562, 0.3713, 0.5387], ["O", "8c", 0.1616, 0.0238, 0.6711]], "relaxed_in": "r²SCAN", "starting_structure": "a calculated one from the Alexandria database"}, "values": {"conductivity_W_per_m_K": null}, "ground_state": {"method": "r²SCAN", "program": "our DFT code", "energy_above_hull_meV_per_atom": 6, "magnetic_order": "none"}, "notes_on_the_results": {"notes": ["No conductivity was calculated, since the Boltzmann equation needs every phonon to be real.", "There are imaginary modes at 1 of the 7 wavevectors that were calculated. The lowest calculated mode is 33i cm⁻¹ at q = (2/5, 0, 0). It has 77% of its kinetic energy on O, 12% on P and 10% on Bi. O moves furthest. So the crystal would distort at 0 K, unless zero-point motion prevents it. Heat can make such a structure stable, which harmonic phonons can't show.", "The remaining notes are on the crystal's structure and ground state.", "The crystal lies 6 meV per atom above another structure of this formula, a measured one (COD 2106720) in space group P2_1/c.", "Without spin–orbit coupling, a wide gap in r²SCAN of an oxide of Bi is typically within about 10% of the measured edge of absorption."]}, "run_times": {"this_property": ["Our DFT code, r²SCAN single point, 44 runs (26 atoms): from 23 s to 32 s (both of those: 32 k-points) on 4 vCPUs (AMD EPYC), summing to 20 min.", "Our DFT code, r²SCAN single point, 160 runs: from 15 s (52 atoms, 16 k-points) to 2.3 min (130 atoms, 12 k-points) on 16 vCPUs, summing to 88 min.", "Our DFT code, r²SCAN DFPT permittivity and Born charges with their ground state (26 atoms, 32 k-points, further k-points of its own for the field's response): 24 s on 16 vCPUs (AMD EPYC).", "phonopy, phonon spectrum and thermal properties from given force constants (26 atoms): 6 s on 4 vCPUs (AMD EPYC).", "phonopy, phonon density of states from given force constants (26 atoms): 3 s on 4 vCPUs (AMD EPYC).", "Together these used 25 vCPU-hours."]}}